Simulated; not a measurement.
{"material": "amorphous B₀.₈Sc₀.₂O₁.₅ on GaAs", "family": "amorphous insulators on silicon, germanium and other cubic channels", "design": {"channel": "GaAs", "host": "B", "guest": "Sc", "share": 0.2, "nitrogen": 0}, "what": "one periodic stack of amorphous B₀.₈Sc₀.₂O₁.₅ and GaAs(001), with two interfaces", "formula": "Ga48Sc13As40B51O108", "method": "A stack is periodic, with two abrupt interfaces on GaAs(001), and has no native oxide, interlayer, hydrogen or fixed charge. Both of the channel's faces end in Ga. The insulator has just enough extra anions to take the electrons of the faces' cut bonds. The insulator was melted and quenched between the faces by the learned potential PET-MAD, with every mass set to 25 u, under restraints that keep the channel whole, its back bonds free of anions, the anions apart and the film unpolarised. Then r²SCAN relaxed it for up to about eight steps at one k-point, with the channel's inner planes held, and lined up the two sides by the potentials at their atoms. The insulator's edges are medians over 6 cells of the glass alone, which PET-MAD quenched and r²SCAN relaxed. They are from PBE0 with 1/ε∞ of exact exchange, in one snapshot of PET-MAD's zero-point and 300 K vibrations. The channel's edges are HSE06's at r²SCAN's lattice, with the valence edge raised as spin–orbit coupling raises r²SCAN's. The code is our DFT code, but for the channel's lattice and spin–orbit shift and the glass's ε∞, which are VASP's.", "check_against_measurements": {"summary": "This method failed its check, against internal photoemission from one group on 12 channels and photoemission from seven groups on silicon. Between channels, a change in the insulator's conduction edge over the channel's valence edge was 0.68 eV off (root mean square), where 0.5 was allowed and predicting no change gives 0.70. A change of insulator was 0.69 eV off for electrons, against 0.64, and 0.87 for holes, against 0.92. Without silica, both were about twice as far off as predicting no change. Against internal photoemission, the conduction edges of insulators other than silica lay 0.5 eV too low on silicon, on average, and 0.5 eV too high on germanium. Barriers for holes were 0.7 eV too high on average, and Al₂O₃'s and HfO₂'s on silicon 0.9 to 2.3 eV too high. Nine of the alloy channels weren't compared, SiGe among them. The channel's gap, which the barrier for electrons subtracts, is unchecked, as are the density, the permittivity and the bonds.", "properties": {}}, "caveats": ["The potential feels no long-range field, and it sets where the ions near the interface end up, and so the interface's dipole. Melting eight pairs again in r²SCAN moved their mean barriers by up to 0.7 eV, and the standard errors leave that out.", "A stack has a gap if r²SCAN gives it over 0.3 eV at its one k-point. The others are averaged in, and the mean is unsound if they are the majority.", "By our own rule, a cell is partly crystallised if its cations' strongest Bragg peak is over half a perfect crystal's. Glassy ones have 0.15 to 0.4 of it, and some lie between.", "The hybrid's gaps of these glasses can miss those of real films by about 2 eV either way. Silica's is 9.9 eV against a measured 8.9 (Afanas'ev and Stesmans, 2000)."], "this_stack": {"electron_barrier_ev": 3.639, "hole_barrier_ev": 3.912, "r2scan_gap_at_one_k_point_ev": 1.774}, "mean_of_all_stacks": {"electron_barrier_ev": 3.597, "hole_barrier_ev": 3.955, "percent_with_a_gap": 90.0}, "partly_crystallised": false, "strongest_bragg_peak_of_the_cations": 0.198, "mean_atom_of_the_channel_faces": {"bonds_to_insulator_anions": 2.062, "bonds_to_insulator_cations": 0.0, "bonds_along_the_face": 0.0, "share_with_under_four_bonds": 0.0}, "largest_force_left_ev_angstrom": 0.193, "quench_ps": 14.4, "structure_from_learned_potential": {"lattice_angstrom": [[11.336, 0.0, 0.0], [0.0, 11.336, 0.0], [0.0, 0.0, 33.612]], "sites_fractional": [["Ga", 0.0182, 0.9795, 0.4243], ["Ga", 0.2608, 0.2692, 0.4192], ["Ga", 0.0196, 0.4901, 0.4294], ["Ga", 0.24, 0.7319, 0.4163], ["Ga", 0.5172, 0.0174, 0.4146], ["Ga", 0.7438, 0.248, 0.4164], ["Ga", 0.4665, 0.4791, 0.4293], ["Ga", 0.7792, 0.7773, 0.4214], ["As", 0.1252, 0.3795, 0.3779], ["As", 0.378, 0.1332, 0.3771], ["As", 0.1316, 0.8719, 0.3758], ["As", 0.3889, 0.6254, 0.3802], ["As", 0.6234, 0.3908, 0.3833], ["As", 0.8921, 0.1244, 0.383], ["As", 0.6417, 0.8848, 0.3767], ["As", 0.8911, 0.6285, 0.3842], ["Ga", 0.0052, 0.2533, 0.3373], ["Ga", 0.2573, 0.0059, 0.3364], ["Ga", 0.9979, 0.7487, 0.3367], ["Ga", 0.2539, 0.5047, 0.3377], ["Ga", 0.5054, 0.2578, 0.3377], ["Ga", 0.7604, 0.0094, 0.3362], ["Ga", 0.5092, 0.7552, 0.3376], ["Ga", 0.7567, 0.51, 0.3404], ["As", 0.125, 0.125, 0.2951], ["As", 0.375, 0.375, 0.2951], ["As", 0.125, 0.625, 0.2951], ["As", 0.375, 0.875, 0.2951], ["As", 0.625, 0.125, 0.2951], ["As", 0.875, 0.375, 0.2951], ["As", 0.625, 0.625, 0.2951], ["As", 0.875, 0.875, 0.2951], ["Ga", 0.0, 0.0, 0.253], ["Ga", 0.25, 0.25, 0.253], ["Ga", 0.0, 0.5, 0.253], ["Ga", 0.25, 0.75, 0.253], ["Ga", 0.5, 0.0, 0.253], ["Ga", 0.75, 0.25, 0.253], ["Ga", 0.5, 0.5, 0.253], ["Ga", 0.75, 0.75, 0.253], ["As", 0.125, 0.375, 0.2108], ["As", 0.375, 0.125, 0.2108], ["As", 0.125, 0.875, 0.2108], ["As", 0.375, 0.625, 0.2108], ["As", 0.625, 0.375, 0.2108], ["As", 0.875, 0.125, 0.2108], ["As", 0.625, 0.875, 0.2108], ["As", 0.875, 0.625, 0.2108], ["Ga", 0.0, 0.25, 0.1686], ["Ga", 0.25, 0.0, 0.1686], ["Ga", 0.0, 0.75, 0.1686], ["Ga", 0.25, 0.5, 0.1686], ["Ga", 0.5, 0.25, 0.1686], ["Ga", 0.75, 0.0, 0.1686], ["Ga", 0.5, 0.75, 0.1686], ["Ga", 0.75, 0.5, 0.1686], ["As", 0.125, 0.125, 0.1265], ["As", 0.375, 0.375, 0.1265], ["As", 0.125, 0.625, 0.1265], ["As", 0.375, 0.875, 0.1265], ["As", 0.625, 0.125, 0.1265], ["As", 0.875, 0.375, 0.1265], ["As", 0.625, 0.625, 0.1265], ["As", 0.875, 0.875, 0.1265], ["Ga", 0.9987, 0.9994, 0.0838], ["Ga", 0.2532, 0.2486, 0.0848], ["Ga", 0.0007, 0.496, 0.0839], ["Ga", 0.2499, 0.7529, 0.084], ["Ga", 0.5018, 0.9967, 0.0842], ["Ga", 0.7496, 0.251, 0.0831], ["Ga", 0.4962, 0.5023, 0.0848], ["Ga", 0.749, 0.7509, 0.0852], ["As", 0.1356, 0.376, 0.0427], ["As", 0.3759, 0.1232, 0.0415], ["As", 0.1193, 0.8714, 0.0391], ["As", 0.3717, 0.6272, 0.0426], ["As", 0.6154, 0.376, 0.0421], ["As", 0.8802, 0.126, 0.0405], ["As", 0.627, 0.8738, 0.0431], ["As", 0.8657, 0.6178, 0.045], ["Ga", 0.024, 0.2413, 0.0013], ["Ga", 0.2257, 0.0239, 0.0019], ["Ga", 0.0006, 0.7221, 0.0023], ["Ga", 0.2352, 0.5217, 0.998], ["Ga", 0.4765, 0.2689, 0.9987], ["Ga", 0.7604, 0.9884, 0.001], ["Ga", 0.5236, 0.7254, 0.0026], ["Ga", 0.7178, 0.5206, 0.0005], ["O", 0.8058, 0.8479, 0.9151], ["O", 0.4209, 0.0859, 0.7982], ["B", 0.3968, 0.5458, 0.5059], ["B", 0.9915, 0.3031, 0.743], ["O", 0.6331, 0.2726, 0.6054], ["B", 0.8645, 0.9053, 0.6285], ["O", 0.6537, 0.7375, 0.6146], ["B", 0.1601, 0.1542, 0.9316], ["O", 0.8114, 0.7317, 0.8557], ["O", 0.7662, 0.2174, 0.4738], ["O", 0.9154, 0.12, 0.5106], ["O", 0.9022, 0.3328, 0.5115], ["B", 0.9616, 0.8365, 0.4874], ["B", 0.3666, 0.5256, 0.9215], ["O", 0.6908, 0.3631, 0.7496], ["O", 0.501, 0.277, 0.813], ["O", 0.2276, 0.892, 0.5254], ["O", 0.7664, 0.6115, 0.6548], ["B", 0.4168, 0.5115, 0.5868], ["B", 0.413, 0.8694, 0.7219], ["O", 0.4396, 0.5957, 0.9005], ["Sc", 0.1077, 0.161, 0.8469], ["B", 0.9098, 0.8875, 0.7438], ["Sc", 0.6852, 0.4386, 0.6243], ["O", 0.5641, 0.5462, 0.7713], ["O", 0.4729, 0.7767, 0.4867], ["O", 0.907, 0.8737, 0.4513], ["B", 0.8408, 0.3413, 0.957], ["O", 0.7844, 0.3423, 0.8374], ["O", 0.4888, 0.5326, 0.4808], ["O", 0.3693, 0.3611, 0.4409], ["Sc", 0.1882, 0.9447, 0.7478], ["O", 0.7357, 0.5342, 0.5694], ["B", 0.1824, 0.3674, 0.7216], ["O", 0.7557, 0.5408, 0.8328], ["B", 0.8212, 0.4483, 0.8493], ["O", 0.8572, 0.3779, 0.6228], ["B", 0.1414, 0.165, 0.6897], ["O", 0.0826, 0.7935, 0.6425], ["Sc", 0.3722, 0.3641, 0.8429], ["B", 0.8707, 0.2235, 0.4997], ["O", 0.3066, 0.5678, 0.9522], ["O", 0.5985, 0.9265, 0.6403], ["Sc", 0.6399, 0.4005, 0.808], ["O", 0.3529, 0.4044, 0.9088], ["O", 0.4937, 0.8316, 0.5866], ["O", 0.278, 0.8156, 0.4636], ["O", 0.8984, 0.8504, 0.5219], ["O", 0.9148, 0.4712, 0.8754], ["O", 0.2136, 0.0376, 0.8002], ["Sc", 0.7435, 0.2142, 0.7185], ["O", 0.6679, 0.0576, 0.746], ["B", 0.2759, 0.7219, 0.7468], ["O", 0.5661, 0.2457, 0.9544], ["B", 0.1875, 0.5369, 0.4725], ["O", 0.3102, 0.479, 0.6006], ["O", 0.7766, 0.9744, 0.8041], ["O", 0.5239, 0.471, 0.8516], ["O", 0.176, 0.2849, 0.6899], ["O", 0.3701, 0.9894, 0.5632], ["O", 0.0163, 0.2804, 0.5957], ["O", 0.6715, 0.0854, 0.5793], ["B", 0.3997, 0.8533, 0.4687], ["O", 0.3421, 0.3401, 0.9767], ["O", 0.6513, 0.7142, 0.8099], ["O", 0.1658, 0.0885, 0.7175], ["O", 0.6482, 0.7425, 0.5227], ["Sc", 0.0287, 0.3494, 0.6491], ["B", 0.8864, 0.4414, 0.4937], ["Sc", 0.9789, 0.5316, 0.9398], ["B", 0.0295, 0.4166, 0.8765], ["O", 0.8614, 0.8721, 0.983], ["O", 0.0586, 0.3209, 0.8558], ["O", 0.7786, 0.2403, 0.9554], ["O", 0.0692, 0.1437, 0.6568], ["B", 0.9298, 0.7985, 0.5621], ["B", 0.2472, 0.5286, 0.6322], ["O", 0.6902, 0.028, 0.498], ["O", 0.2804, 0.6246, 0.6523], ["O", 0.9372, 0.7138, 0.9487], ["B", 0.8639, 0.8123, 0.9477], ["O", 0.3358, 0.9335, 0.6975], ["O", 0.0742, 0.7966, 0.4863], ["O", 0.8762, 0.4479, 0.4532], ["O", 0.1731, 0.1823, 0.4539], ["B", 0.7113, 0.0699, 0.7858], ["B", 0.7114, 0.4346, 0.7173], ["O", 0.9971, 0.2413, 0.7787], ["O", 0.963, 0.3358, 0.9604], ["O", 0.3439, 0.9037, 0.6279], ["O", 0.1365, 0.986, 0.4682], ["B", 0.7076, 0.1987, 0.5857], ["O", 0.2979, 0.9631, 0.9547], ["B", 0.5165, 0.1573, 0.8076], ["B", 0.9001, 0.2969, 0.5953], ["B", 0.9101, 0.1711, 0.793], ["Sc", 0.1209, 0.6608, 0.6758], ["Sc", 0.6712, 0.9432, 0.7023], ["O", 0.6817, 0.3839, 0.6817], ["O", 0.4282, 0.9597, 0.4548], ["Sc", 0.5935, 0.6393, 0.5634], ["O", 0.6294, 0.1245, 0.4368], ["O", 0.6239, 0.6282, 0.9787], ["O", 0.2832, 0.2, 0.8363], ["B", 0.835, 0.8296, 0.8758], ["O", 0.3133, 0.6178, 0.7608], ["O", 0.6684, 0.0672, 0.966], ["O", 0.1358, 0.4844, 0.6422], ["B", 0.8345, 0.5865, 0.5515], ["O", 0.9414, 0.0935, 0.8234], ["B", 0.8676, 0.9918, 0.8289], ["Sc", 0.571, 0.109, 0.6327], ["O", 0.461, 0.8135, 0.9591], ["O", 0.0987, 0.9805, 0.6127], ["B", 0.691, 0.1137, 0.4721], ["B", 0.7146, 0.6579, 0.8472], ["O", 0.0482, 0.811, 0.573], ["O", 0.3487, 0.8226, 0.7545], ["O", 0.6263, 0.6439, 0.877], ["O", 0.2678, 0.093, 0.5112], ["B", 0.3079, 0.107, 0.8108], ["O", 0.8996, 0.9211, 0.859], ["O", 0.0793, 0.3883, 0.7409], ["B", 0.1761, 0.8692, 0.488], ["B", 0.2863, 0.993, 0.5335], ["O", 0.6875, 0.1112, 0.6742], ["B", 0.3966, 0.9085, 0.5916], ["O", 0.8753, 0.6875, 0.569], ["B", 0.6037, 0.6364, 0.788], ["B", 0.8431, 0.581, 0.6889], ["O", 0.2812, 0.5581, 0.4972], ["O", 0.8039, 0.1675, 0.7764], ["O", 0.7801, 0.5341, 0.7201], ["O", 0.8589, 0.8981, 0.5878], ["O", 0.882, 0.5419, 0.5172], ["B", 0.3146, 0.3235, 0.9377], ["O", 0.4106, 0.0868, 0.6543], ["O", 0.8012, 0.4568, 0.9565], ["O", 0.2785, 0.4326, 0.7292], ["B", 0.1951, 0.0933, 0.4783], ["O", 0.2505, 0.232, 0.9232], ["O", 0.8128, 0.859, 0.7286], ["O", 0.1734, 0.7489, 0.7283], ["B", 0.7517, 0.7209, 0.6395], ["O", 0.0982, 0.4727, 0.9038], ["O", 0.1044, 0.1009, 0.9022], ["O", 0.1588, 0.61, 0.4395], ["O", 0.9177, 0.9985, 0.6479], ["O", 0.0862, 0.5857, 0.9854], ["B", 0.5967, 0.7583, 0.4871], ["O", 0.625, 0.1134, 0.8125], ["O", 0.1083, 0.4503, 0.4757], ["O", 0.8224, 0.2212, 0.5753], ["B", 0.2955, 0.4986, 0.7645], ["B", 0.6685, 0.1842, 0.958], ["O", 0.0101, 0.9173, 0.7565], ["O", 0.9573, 0.5924, 0.6869], ["B", 0.0809, 0.8563, 0.609], ["Sc", 0.8088, 0.0165, 0.5414], ["O", 0.8134, 0.8183, 0.6516], ["O", 0.5269, 0.8558, 0.7163], ["O", 0.9194, 0.2806, 0.7119], ["B", 0.3637, 0.98, 0.6593], ["O", 0.5219, 0.5149, 0.6065], ["B", 0.5337, 0.5689, 0.8758], ["O", 0.4317, 0.557, 0.547], ["O", 0.1295, 0.1342, 0.973], ["B", 0.5807, 0.838, 0.6154], ["B", 0.0301, 0.0399, 0.6386], ["O", 0.6544, 0.7471, 0.4524], ["B", 0.3805, 0.888, 0.9564], ["O", 0.2998, 0.4472, 0.8001]]}, "structure_after_r2scan": {"lattice_angstrom": [[11.336, 0.0, 0.0], [0.0, 11.336, 0.0], [0.0, 0.0, 33.612]], "sites_fractional": [["Ga", 0.012, 0.9764, 0.4231], ["Ga", 0.2576, 0.2662, 0.4206], ["Ga", 0.9994, 0.4865, 0.4227], ["Ga", 0.235, 0.7279, 0.4142], ["Ga", 0.5026, 0.0241, 0.4167], ["Ga", 0.7689, 0.2717, 0.4228], ["Ga", 0.4614, 0.4784, 0.4326], ["Ga", 0.7675, 0.7741, 0.4209], ["As", 0.1226, 0.3744, 0.3774], ["As", 0.3699, 0.1341, 0.3764], ["As", 0.1273, 0.8699, 0.3751], ["As", 0.3874, 0.621, 0.381], ["As", 0.6214, 0.3847, 0.3863], ["As", 0.8868, 0.1244, 0.3848], ["As", 0.6287, 0.8848, 0.3799], ["As", 0.8778, 0.6266, 0.383], ["Ga", 0.0017, 0.2479, 0.3373], ["Ga", 0.2531, 0.003, 0.3359], ["Ga", 0.9958, 0.7452, 0.3365], ["Ga", 0.2523, 0.5018, 0.338], ["Ga", 0.5049, 0.256, 0.3386], ["Ga", 0.755, 0.0059, 0.3382], ["Ga", 0.5062, 0.7523, 0.3382], ["Ga", 0.7478, 0.5024, 0.3402], ["As", 0.125, 0.125, 0.2951], ["As", 0.375, 0.375, 0.2951], ["As", 0.125, 0.625, 0.2951], ["As", 0.375, 0.875, 0.2951], ["As", 0.625, 0.125, 0.2951], ["As", 0.875, 0.375, 0.2951], ["As", 0.625, 0.625, 0.2951], ["As", 0.875, 0.875, 0.2951], ["Ga", 0.0, 0.0, 0.253], ["Ga", 0.25, 0.25, 0.253], ["Ga", 0.0, 0.5, 0.253], ["Ga", 0.25, 0.75, 0.253], ["Ga", 0.5, 0.0, 0.253], ["Ga", 0.75, 0.25, 0.253], ["Ga", 0.5, 0.5, 0.253], ["Ga", 0.75, 0.75, 0.253], ["As", 0.125, 0.375, 0.2108], ["As", 0.375, 0.125, 0.2108], ["As", 0.125, 0.875, 0.2108], ["As", 0.375, 0.625, 0.2108], ["As", 0.625, 0.375, 0.2108], ["As", 0.875, 0.125, 0.2108], ["As", 0.625, 0.875, 0.2108], ["As", 0.875, 0.625, 0.2108], ["Ga", 0.0, 0.25, 0.1686], ["Ga", 0.25, 0.0, 0.1686], ["Ga", 0.0, 0.75, 0.1686], ["Ga", 0.25, 0.5, 0.1686], ["Ga", 0.5, 0.25, 0.1686], ["Ga", 0.75, 0.0, 0.1686], ["Ga", 0.5, 0.75, 0.1686], ["Ga", 0.75, 0.5, 0.1686], ["As", 0.125, 0.125, 0.1265], ["As", 0.375, 0.375, 0.1265], ["As", 0.125, 0.625, 0.1265], ["As", 0.375, 0.875, 0.1265], ["As", 0.625, 0.125, 0.1265], ["As", 0.875, 0.375, 0.1265], ["As", 0.625, 0.625, 0.1265], ["As", 0.875, 0.875, 0.1265], ["Ga", 0.9983, 0.9994, 0.0834], ["Ga", 0.2522, 0.2493, 0.0843], ["Ga", 0.0012, 0.4958, 0.0836], ["Ga", 0.2497, 0.753, 0.0833], ["Ga", 0.5006, 0.9983, 0.0837], ["Ga", 0.7497, 0.2506, 0.0827], ["Ga", 0.4961, 0.5025, 0.0845], ["Ga", 0.7491, 0.7511, 0.0851], ["As", 0.1362, 0.3776, 0.0416], ["As", 0.375, 0.1249, 0.0403], ["As", 0.1178, 0.8713, 0.038], ["As", 0.3727, 0.6278, 0.0415], ["As", 0.6156, 0.3761, 0.0415], ["As", 0.8798, 0.1253, 0.0395], ["As", 0.6274, 0.8751, 0.0428], ["As", 0.8656, 0.6178, 0.0443], ["Ga", 0.0246, 0.241, 0.0009], ["Ga", 0.2246, 0.0243, 0.0011], ["Ga", 0.9994, 0.7217, 0.0009], ["Ga", 0.2377, 0.5226, 0.9961], ["Ga", 0.474, 0.2722, 0.9978], ["Ga", 0.759, 0.9882, 0.9997], ["Ga", 0.5256, 0.7276, 0.0022], ["Ga", 0.7174, 0.522, 0.0003], ["O", 0.8037, 0.8393, 0.9111], ["O", 0.4101, 0.0862, 0.796], ["B", 0.3636, 0.5453, 0.5076], ["B", 0.9712, 0.2997, 0.735], ["O", 0.6269, 0.2465, 0.5995], ["B", 0.8369, 0.8684, 0.6213], ["O", 0.6105, 0.7185, 0.6065], ["B", 0.1618, 0.1583, 0.9304], ["O", 0.7979, 0.7396, 0.8481], ["O", 0.7612, 0.1886, 0.4754], ["O", 0.8903, 0.0713, 0.5149], ["O", 0.9216, 0.2817, 0.5059], ["B", 0.9551, 0.8168, 0.4828], ["B", 0.3613, 0.5317, 0.9182], ["O", 0.6647, 0.3511, 0.7447], ["O", 0.491, 0.2762, 0.8117], ["O", 0.217, 0.883, 0.5246], ["O", 0.728, 0.5905, 0.646], ["B", 0.3885, 0.5073, 0.587], ["B", 0.4244, 0.8328, 0.7226], ["O", 0.4312, 0.6016, 0.8957], ["Sc", 0.0967, 0.1618, 0.845], ["B", 0.9095, 0.8854, 0.7416], ["Sc", 0.6564, 0.4151, 0.6181], ["O", 0.5483, 0.5435, 0.7661], ["O", 0.4795, 0.7776, 0.4657], ["O", 0.9028, 0.864, 0.448], ["B", 0.8392, 0.3411, 0.9571], ["O", 0.7757, 0.345, 0.83], ["O", 0.4686, 0.5353, 0.4876], ["O", 0.3606, 0.3633, 0.4438], ["Sc", 0.1821, 0.9397, 0.746], ["O", 0.7029, 0.4971, 0.5583], ["B", 0.1673, 0.3322, 0.7124], ["O", 0.7461, 0.5436, 0.8265], ["B", 0.8125, 0.4509, 0.8427], ["O", 0.83, 0.3822, 0.622], ["B", 0.1193, 0.1321, 0.6791], ["O", 0.0451, 0.7613, 0.6377], ["Sc", 0.3608, 0.3667, 0.8395], ["B", 0.8644, 0.1777, 0.5007], ["O", 0.3045, 0.574, 0.9496], ["O", 0.5789, 0.9109, 0.6338], ["Sc", 0.627, 0.4013, 0.8031], ["O", 0.3472, 0.4098, 0.9062], ["O", 0.4383, 0.8274, 0.5897], ["O", 0.2728, 0.8109, 0.4621], ["O", 0.8822, 0.8049, 0.515], ["O", 0.9043, 0.4726, 0.8693], ["O", 0.2036, 0.0403, 0.7974], ["Sc", 0.72, 0.2009, 0.7126], ["O", 0.6571, 0.0424, 0.74], ["B", 0.2668, 0.6931, 0.7384], ["O", 0.5645, 0.2507, 0.9536], ["B", 0.1606, 0.5389, 0.4686], ["O", 0.2914, 0.4727, 0.6064], ["O", 0.7672, 0.972, 0.7997], ["O", 0.5116, 0.474, 0.8468], ["O", 0.1471, 0.2528, 0.6813], ["O", 0.3146, 0.9922, 0.5738], ["O", 0.0062, 0.2956, 0.6066], ["O", 0.6829, 0.0641, 0.5742], ["B", 0.3909, 0.8573, 0.4633], ["O", 0.3427, 0.3478, 0.9745], ["O", 0.6458, 0.7146, 0.7997], ["O", 0.1544, 0.0603, 0.7083], ["O", 0.6019, 0.7542, 0.5228], ["Sc", 0.9896, 0.3828, 0.657], ["B", 0.8899, 0.3884, 0.4893], ["Sc", 0.9772, 0.5288, 0.9399], ["B", 0.0172, 0.4178, 0.8721], ["O", 0.8562, 0.8723, 0.9793], ["O", 0.0489, 0.3231, 0.8507], ["O", 0.7771, 0.24, 0.9555], ["O", 0.0515, 0.0949, 0.6482], ["B", 0.9087, 0.7502, 0.5549], ["B", 0.2341, 0.5318, 0.6366], ["O", 0.6709, 0.996, 0.4871], ["O", 0.2615, 0.6388, 0.6509], ["O", 0.935, 0.7115, 0.9473], ["B", 0.8606, 0.809, 0.9448], ["O", 0.3488, 0.9245, 0.7093], ["O", 0.0705, 0.7877, 0.4829], ["O", 0.8659, 0.3923, 0.4479], ["O", 0.1683, 0.1797, 0.4551], ["B", 0.7008, 0.0632, 0.7796], ["B", 0.6785, 0.4181, 0.7112], ["O", 0.982, 0.2445, 0.7714], ["O", 0.9616, 0.336, 0.9605], ["O", 0.3193, 0.9141, 0.6397], ["O", 0.1286, 0.9813, 0.4675], ["B", 0.7152, 0.1779, 0.5825], ["O", 0.295, 0.9594, 0.9543], ["B", 0.5065, 0.1578, 0.8038], ["B", 0.8905, 0.2972, 0.5999], ["B", 0.8973, 0.1718, 0.7869], ["Sc", 0.1019, 0.6536, 0.6769], ["Sc", 0.6701, 0.9267, 0.6955], ["O", 0.6474, 0.3617, 0.6766], ["O", 0.4054, 0.9725, 0.4568], ["Sc", 0.5663, 0.6067, 0.5501], ["O", 0.611, 0.132, 0.4359], ["O", 0.6244, 0.6293, 0.9781], ["O", 0.2717, 0.2039, 0.833], ["B", 0.8263, 0.8306, 0.8711], ["O", 0.2574, 0.5732, 0.7386], ["O", 0.6616, 0.0706, 0.9672], ["O", 0.1332, 0.4834, 0.6532], ["B", 0.8097, 0.5398, 0.5432], ["O", 0.9285, 0.0989, 0.8186], ["B", 0.8571, 0.9947, 0.8246], ["Sc", 0.5642, 0.0916, 0.6284], ["O", 0.463, 0.8159, 0.9586], ["O", 0.0691, 0.9361, 0.6019], ["B", 0.6761, 0.0972, 0.4674], ["B", 0.7037, 0.6626, 0.8388], ["O", 0.0262, 0.7558, 0.5672], ["O", 0.3703, 0.7514, 0.748], ["O", 0.6117, 0.6528, 0.8676], ["O", 0.2412, 0.0895, 0.5157], ["B", 0.2972, 0.1102, 0.808], ["O", 0.8889, 0.927, 0.8556], ["O", 0.0613, 0.3805, 0.7265], ["B", 0.1695, 0.8642, 0.4863], ["B", 0.2564, 0.9884, 0.5378], ["O", 0.6876, 0.0924, 0.6673], ["B", 0.3524, 0.9105, 0.6005], ["O", 0.8486, 0.6417, 0.5597], ["B", 0.5913, 0.6368, 0.7796], ["B", 0.8073, 0.5601, 0.679], ["O", 0.2527, 0.5498, 0.4945], ["O", 0.7938, 0.1597, 0.7687], ["O", 0.7468, 0.5192, 0.7115], ["O", 0.8358, 0.8475, 0.5812], ["O", 0.8638, 0.484, 0.5123], ["B", 0.315, 0.328, 0.9357], ["O", 0.4267, 0.0772, 0.6651], ["O", 0.8004, 0.4567, 0.9563], ["O", 0.2695, 0.3687, 0.7279], ["B", 0.1835, 0.0893, 0.4797], ["O", 0.2555, 0.2324, 0.9218], ["O", 0.8202, 0.8577, 0.7218], ["O", 0.17, 0.7565, 0.7264], ["B", 0.7065, 0.7004, 0.6318], ["O", 0.0856, 0.4707, 0.9003], ["O", 0.1023, 0.1093, 0.9008], ["O", 0.1488, 0.6051, 0.434], ["O", 0.893, 0.9611, 0.6391], ["O", 0.0863, 0.5849, 0.984], ["B", 0.5892, 0.7529, 0.4823], ["O", 0.6165, 0.115, 0.8053], ["O", 0.0705, 0.4621, 0.4726], ["O", 0.8283, 0.2148, 0.5779], ["B", 0.2763, 0.4642, 0.7555], ["B", 0.6652, 0.1868, 0.9582], ["O", 0.0046, 0.9129, 0.7587], ["O", 0.9241, 0.5608, 0.6761], ["B", 0.0516, 0.8136, 0.6018], ["Sc", 0.7714, 0.957, 0.5334], ["O", 0.7721, 0.7936, 0.646], ["O", 0.5365, 0.8255, 0.712], ["O", 0.8927, 0.278, 0.7056], ["B", 0.366, 0.9779, 0.6708], ["O", 0.5014, 0.4973, 0.5995], ["B", 0.5215, 0.5749, 0.8694], ["O", 0.3829, 0.564, 0.5491], ["O", 0.1323, 0.1375, 0.9717], ["B", 0.5413, 0.823, 0.6107], ["B", 0.0076, 0.9983, 0.6297], ["O", 0.6793, 0.7107, 0.4597], ["B", 0.3799, 0.887, 0.9554], ["O", 0.2943, 0.4472, 0.7941]]}, "definitions": "The barrier for holes is the channel's valence edge less the insulator's, and that for electrons is the insulator's conduction edge less the channel's. By our own rule, the glass's valence edge passes over one filled level for every 20 anions, which in oxides usually puts it 0.2 to 0.7 eV under the highest, and with nitrogen can put it further. Its conduction edge passes over up to as many empty levels that are spread over fewer than ten atoms.", "run_times": ["r²SCAN and HSE06 on the channel's crystal in our DFT code (8 atoms): 46 s on 16 vCPUs (Intel Xeon).", "melt, quench and vibrations of the glass with PET-MAD, 6 runs (125 atoms): 2,431 to 2,560 s each on 4 vCPUs (AMD EPYC).", "r²SCAN relaxation of the glass in our DFT code, 6 runs (125 atoms): 290 to 943 s each on 16 vCPUs (AMD EPYC).", "levels of the glass in our DFT code, once with HSE06 and twice with dielectric-dependent PBE0, 6 runs (125 atoms): 259 to 428 s each on 16 vCPUs (AMD EPYC, Intel Xeon).", "melt and quench of the insulator on the channel with PET-MAD, 10 runs (260 atoms): 1,146 to 5,089 s each on 16 vCPUs (AMD EPYC).", "r²SCAN relaxation of the stack in our DFT code, 10 runs (260 atoms): 197 to 626 s each on 16 vCPUs (AMD EPYC, Intel Xeon)."]}